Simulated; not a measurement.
{"formula": "Cu2InSe3", "space_group": "Cc", "property": "plasma frequency and Fermi velocity", "method": {"name": "r²SCAN", "program": "The DFT code and BoltzTraP2 26.3.1", "known_error": "In our tests on 28 metals, its plasma frequencies missed the measured ones by 13% in the median and were mostly too high, most of all in the magnets Fe and FeSn, at 1.7 and 2.6 times the measured."}, "notes": ["BoltzTraP2 interpolated the bands from 595 irreducible k-points. The sums over the Fermi surface are at 300 K, without spin–orbit coupling. The plasma frequency is Drude's, unscreened. All electrons are taken to have one mean free path λ, which isn't calculated. Correlations that make electrons heavier are left out."], "structure": {"cell": {"a": 6.992, "b": 12.064, "c": 6.933, "beta": 109.48}, "sites": [["Cu", "4a", 0, 0.0812, 0], ["Cu", "4a", 0.0129, 0.2464, 0.5017], ["In", "4a", 0.016, 0.409, 0.0129], ["Se", "4a", 0.3686, 0.0933, 0.1116], ["Se", "4a", 0.3738, 0.2653, 0.6375], ["Se", "4a", 0.4092, 0.4164, 0.1375]], "relaxed_in": "r²SCAN", "starting_structure": "a calculated one from the Open Quantum Materials Database"}, "values": {"plasma_frequency_eV": 2.65, "rms_fermi_velocity_1e5_m_per_s": 3.6, "resistivity_times_mean_free_path_1e-16_ohm_m2": 27.1, "lowest_plasma_frequency_eV": 2.32, "highest_plasma_frequency_eV": 3.06, "resistivity_times_mean_free_path_along_best_axis_1e-16_ohm_m2": 20.4, "resistivity_times_mean_free_path_along_worst_axis_1e-16_ohm_m2": 34.8}, "ground_state": {"method": "r²SCAN", "program": "dft", "energy_above_hull_meV_per_atom": 0, "magnetic_order": "none"}, "notes_on_the_results": {"notes": ["The plasma frequency is 3.06 eV at 12° from c, 2.51 at 12° from the normal to the bc plane and 2.32 along b, with a root mean square of 2.65. On their own k-mesh, these sums have 0.47 states per eV and atom at the Fermi level.", "The resistivity times λ is 20.4 × 10⁻¹⁶ Ω m² at 12° from c, 30.6 at 12° from the normal to the bc plane and 34.8 along b, with a harmonic mean of 27.1."]}, "run_times": {"this_property": ["r²SCAN single point with band energies, 5 runs (12 atoms, 192 k-points): from 19 s (bands at 88 k-points) to 60 s (bands at 595 k-points) on 16 vCPUs (AMD EPYC), summing to 3.5 min.", "BoltzTraP2, band interpolation and Boltzmann transport, 3 runs (12 atoms, 5 bands): from 3 s (88 irreducible k-points) to 3 s (595 irreducible k-points) on 4 vCPUs (AMD EPYC), summing to 9 s.", "Together these used 57 vCPU-minutes."]}}